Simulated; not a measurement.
{"conductor": "W (bcc)", "boundary": "Σ5 (210)[001] symmetric tilt boundary", "disorientation_deg": 36.9, "guest": "Sn", "series": ["The resistance that guests add to the Σ5 (210)[001] symmetric tilt boundary of W (bcc)", "The resistance that Sn adds to conductors' grain boundaries"], "method": "Landauer transmission at zero bias between two semi-infinite perfect crystals, from plane-wave PAW DFT in our DFT code, in r²SCAN, PBEsol, LAK (the meta-GGA of Lebeda, Aschebrock and Kümmel) and PBEsol+SOC (with spin–orbit coupling), all on one structure. The junction's potential comes from a slab of 277 atoms, with about 15 Å or more of each crystal, k-points that span 38 Å or more, a Gaussian smearing of 0.1 eV and no search for lower electronic states. Each crystal's potential comes from a bulk run of its own. The plane waves fade out smoothly around 330 eV in r²SCAN, 330 eV in PBEsol, 570 eV in LAK and 330 eV in PBEsol+SOC. The conductance per area, G, is averaged over the electrons' energies at 300 K, with the atoms at rest, and is summed over 444 inequivalent k-points in r²SCAN, which the program refined. With G₁ and G₂ the perfect crystals' ballistic conductances, the specific resistance is 1/G − (1/G₁ + 1/G₂)/2, a formula that takes the arriving electrons' directions to be randomised. 1 fΩ m² is 10⁻¹⁵ Ω m². Those sizes and methods are of the cell with 1.11 guests per nm². The clean boundary has the same cutoffs, in its own repeat.", "structure_found_by": "The clean boundary is flat, ordered and at 0 K. 7,752 trials on interatomic potentials, ranked by the learned potential PET-MAD, proposed its forms. r²SCAN relaxed the best in a periodic bicrystal, whose boundaries are about 13 Å apart, and this is the lowest that ended soundly, or the simplest that ties with it. It was then set between two perfect crystals at r²SCAN's lattice, which were held at the offset of that bicrystal's grains, and r²SCAN relaxed the 20 Å between them again, in a slab with about 7 Å or more of each. At 1.11 guests per nm², a learned potential proposed the guest's sites, r²SCAN relaxed 7 of them, and the lowest sound one was taken. Every cell was relaxed as a bicrystal with guests at one of its two boundaries, whose grains could part and slide, and then between perfect crystals as the clean one was. The guests are an ordered array, and not a random one. The dilute guest had no moment over 0.1 μB, so no cell has spin.", "tests": "On 15 ordered grain boundaries in 11 conductors, 25 Å of each crystal in the slab changed the resistance by at most 0.5%. Relaxing a region about 10 Å thicker around each of those boundaries changed its resistance by at most 2%. As a second code, SIESTA with TBtrans repeated 200 of our smaller ordered boundaries in PBEsol, on the same structures and by the same formula. Of those, 95 had a guest, and 183 were drawn at random. It gave no result on 2 more. Our DFT code's whole resistance differed from SIESTA's by a median 1.3%, and by at most 20%. In seven null tests, in which the guest was the host's own atom in a shaken supercell, the resistance came within 1.5% of the clean boundary's, and our margin for a real change is twice that. Without the refined run, what the guests add in the main method moved by a median 0.2% of the clean boundary's resistance, and by at most 3%, in 51 cells of 19 cases. A null test at copper's coherent twin was then 3.6% off, so without that run the margin is 7% at a boundary that reflects under a tenth.", "lab_check": "We found no usable measurement of what a known amount of an impurity adds to a boundary's resistance. On elemental metals' clean boundaries this method missed its lab check, as in earlier studies, since real polycrystals resisted up to several times as much.", "the_dilute_site": {"about": "In r²SCAN, PBEsol and RPBE, on r²SCAN's structures, scaled to each method's lattice, at a fixed length and at 0 K. A negative energy favours the boundary over the guest's lowest site in the bulk. In 20 tests, twice the area moved such an energy by about 0.04 eV on average (3 to 6% of the mean size), and by 0.2 eV at most. The lab check above isn't of these energies.", "sort": "in place of W", "distance_from_the_boundary's_plane_A": 1.1, "segregation_energy_eV": {"r²SCAN": -1.3, "PBEsol": -1.21, "RPBE": -1.24}}, "by_coverage": [{"guests_per_nm2": 1.11, "guests'_spacing_along_their_rows_and_between_those_A": [7.1, 12.7], "doubts": ["Some of these results are doubtful; see the notes after them."], "results": {"r²SCAN": {"specific_resistance_fOhm_m2": 1.47, "conductance_per_fOhm_m2": 0.3782, "perfect_crystal's_ballistic_conductance_per_fOhm_m2": 0.853, "percent_of_channels_reflected": 55.7, "program's_estimate_of_the_k_sum's_error_in_the_conductance_percent": 0.8}, "PBEsol": {"specific_resistance_fOhm_m2": 1.37, "conductance_per_fOhm_m2": 0.4093, "perfect_crystal's_ballistic_conductance_per_fOhm_m2": 0.934, "percent_of_channels_reflected": 56.2, "program's_estimate_of_the_k_sum's_error_in_the_conductance_percent": 0.7}, "LAK": {"specific_resistance_fOhm_m2": 1.68, "conductance_per_fOhm_m2": 0.3312, "perfect_crystal's_ballistic_conductance_per_fOhm_m2": 0.747, "percent_of_channels_reflected": 55.6, "program's_estimate_of_the_k_sum's_error_in_the_conductance_percent": 0.8}, "PBEsol+SOC": {"specific_resistance_fOhm_m2": 1.67, "conductance_per_fOhm_m2": 0.3405, "perfect_crystal's_ballistic_conductance_per_fOhm_m2": 0.792, "percent_of_channels_reflected": 57.0, "program's_estimate_of_the_k_sum's_error_in_the_conductance_percent": 1.0}}, "clean_boundary's_specific_resistance_fOhm_m2": {"r²SCAN": 1.41, "PBEsol": 1.33, "LAK": 1.59, "PBEsol+SOC": 1.59}, "added_resistance_fOhm_m2": {"r²SCAN": 0.06, "PBEsol": 0.04, "LAK": 0.09, "PBEsol+SOC": 0.08}, "added_as_percent_of_the_clean": {"r²SCAN": 4, "PBEsol": 3, "LAK": 6, "PBEsol+SOC": 5}, "agreement": "All 4 methods with a value have it raise the resistance, by 3% to 6%.", "in_r²SCAN": {"guest's_neighbours_within_1.25_times_its_shortest_bonds_A": {"W": [2.9, 2.91, 2.92, 2.96, 2.99, 3.09, 3.13, 3.17, 3.17, 3.18, 3.19, 3.2, 3.21, 3.57, 3.61]}, "widening_over_the_clean_boundary_A": 0.04, "grains'_slide_from_the_start_A": 0.03, "largest_change_in_a_distance_under_3.5_A_from_the_start_A": 0.04, "guest's_Bader_charge_e": -0.05}, "notes_on_the_results": {"doubts": ["In r²SCAN and PBEsol and LAK and PBEsol+SOC this cell or the clean one lacks the second, refined self-consistent run, so their difference is less sure.", "In the transmission's longer slab r²SCAN leaves a force of 0.14 eV/Å on a relaxed atom."]}}], "the_boundary": {"about": "In r²SCAN, for the clean boundary in the periodic bicrystal. A bond joins atoms within 3.83 Å. An atom is disturbed if its neighbours lie, as a root mean square, over a tenth of the shortest bond from their places in either grain.", "lattice_constants_A": [3.169, 3.169, 3.169], "energy_J_m2": 2.856, "excess_volume_A3_per_A2": 0.3, "repeat's_area_A2": 89.8, "the_boundary's_plane_is": "no mirror or glide plane", "disturbed_atoms_per_nm2": 36.7, "net_bonds_missing_per_nm2": 4.5, "shortest_distances_A": {"bicrystal": {"W–W": 2.52}, "bulk": {"W–W": 2.74}}}, "structure_at_1.11_guests_per_nm2": {"guest's_place_among_the_atoms_between_counted_from_0": 47, "repeat_in_the_plane_A": [[12.676, 0.0, 0.0], [0.0, 7.0861, 0.0]], "lower_crystal": {"fills_the_heights_below_A": 3.426, "vectors_A": [[3.169, 0.0, 0.0], [0.0, 7.0861, 0.0], [-1.5845, 2.1258, 0.7086]], "atoms_A": [["W", 2.399, 7.088, 6.615]]}, "atoms_between_A": [["W", 8.741, 5.672, 3.775], ["W", 11.908, 5.671, 3.778], ["W", 2.397, 5.672, 3.776], ["W", 5.566, 5.672, 3.773], ["W", 7.154, 0.711, 4.487], ["W", 10.326, 0.712, 4.494], ["W", 0.814, 0.709, 4.493], ["W", 3.98, 0.712, 4.491], ["W", 5.566, 2.832, 5.19], ["W", 8.74, 2.831, 5.192], ["W", 11.909, 2.831, 5.204], ["W", 2.395, 2.831, 5.201], ["W", 3.98, 4.96, 5.901], ["W", 7.154, 4.966, 5.895], ["W", 10.326, 4.959, 5.904], ["W", 0.814, 4.962, 5.912], ["W", 5.564, 0.006, 6.605], ["W", 8.745, 0.006, 6.61], ["W", 2.394, 0.0, 6.621], ["W", 11.91, -0.002, 6.628], ["W", 7.154, 2.122, 7.319], ["W", 3.978, 2.121, 7.34], ["W", 10.328, 2.119, 7.345], ["W", 0.814, 2.12, 7.34], ["W", 5.569, 4.247, 7.987], ["W", 8.737, 4.247, 7.994], ["W", 2.4, 4.246, 8.012], ["W", 11.905, 4.246, 8.021], ["W", 7.153, 6.398, 8.712], ["W", 3.979, 6.391, 8.726], ["W", 10.33, 6.389, 8.738], ["W", 0.815, 6.387, 8.773], ["W", 5.574, 1.412, 9.465], ["W", 8.731, 1.409, 9.473], ["W", 2.407, 1.402, 9.493], ["W", 11.899, 1.399, 9.503], ["W", 7.146, 3.562, 10.105], ["W", 4.006, 3.554, 10.113], ["W", 10.297, 3.551, 10.119], ["W", 0.817, 3.546, 10.116], ["W", 5.576, 5.712, 10.731], ["W", 8.721, 5.705, 10.746], ["W", 2.497, 5.654, 10.836], ["W", 11.824, 5.628, 10.879], ["W", 7.158, 0.738, 11.689], ["W", 3.937, 0.707, 11.723], ["W", 10.366, 0.692, 11.741], ["Sn", 0.789, 0.608, 12.139], ["W", 5.572, 2.903, 12.185], ["W", 8.708, 2.92, 12.189], ["W", 2.434, 3.007, 12.196], ["W", 11.86, 3.028, 12.203], ["W", 7.086, 5.339, 12.918], ["W", 4.549, 5.384, 13.161], ["W", 9.582, 5.436, 13.222], ["W", 2.047, 5.323, 13.454], ["W", 12.07, 5.325, 13.559], ["W", 7.133, 2.964, 14.29], ["W", 3.932, 2.928, 14.315], ["W", 10.322, 2.935, 14.317], ["W", 0.786, 2.91, 14.323], ["W", 5.571, 0.649, 14.699], ["W", 8.669, 0.667, 14.714], ["W", 2.418, 0.741, 14.879], ["W", 11.821, 0.753, 14.892], ["W", 7.12, 5.664, 15.546], ["W", 3.916, 5.705, 15.691], ["W", 10.307, 5.714, 15.734], ["W", 0.784, 5.757, 15.79], ["W", 5.528, 3.564, 16.358], ["W", 8.717, 3.565, 16.363], ["W", 2.35, 3.589, 16.391], ["W", 11.89, 3.594, 16.397], ["W", 7.118, 1.411, 16.98], ["W", 3.952, 1.43, 17.024], ["W", 10.288, 1.436, 17.036], ["W", 0.783, 1.451, 17.067], ["W", 5.542, 6.409, 17.738], ["W", 8.692, 6.412, 17.748], ["W", 2.374, 6.418, 17.79], ["W", 11.87, 6.421, 17.796], ["W", 7.118, 4.271, 18.463], ["W", 3.955, 4.274, 18.489], ["W", 10.284, 4.275, 18.499], ["W", 0.783, 4.279, 18.522], ["W", 5.542, 2.148, 19.155], ["W", 8.697, 2.149, 19.159], ["W", 2.373, 2.151, 19.176], ["W", 11.869, 2.152, 19.18], ["W", 7.118, 0.028, 19.866], ["W", 3.963, 0.031, 19.883], ["W", 10.277, 0.033, 19.89], ["W", 0.784, 0.036, 19.906], ["W", 5.54, 4.989, 20.593], ["W", 2.373, 4.991, 20.605], ["W", 11.869, 4.992, 20.607], ["W", 8.699, 4.99, 20.595], ["W", 7.119, 2.86, 21.297], ["W", 3.958, 2.859, 21.306], ["W", 0.783, 2.862, 21.317], ["W", 10.282, 2.859, 21.309], ["W", 8.699, 0.739, 22.01], ["W", 5.539, 0.739, 22.009], ["W", 2.371, 0.74, 22.016], ["W", 11.87, 0.74, 22.017], ["W", 10.284, 5.701, 22.729], ["W", 7.119, 5.699, 22.723], ["W", 3.956, 5.701, 22.727], ["W", 0.783, 5.701, 22.733]], "upper_crystal": {"fills_the_heights_above_A": 23.078, "vectors_A": [[-3.169, 0.0, 0.0], [0.0, -7.0861, 0.0], [1.5845, -2.1258, 0.7086]], "atoms_A": [["W", 3.951, 7.116, 19.889]]}}, "run_times": ["r²SCAN relaxation between two leads, in our DFT code (189 atoms): 26 s on one H200.", "r²SCAN relaxation of a bicrystal and its third vector, in our DFT code, 2 runs (146 atoms): 124 to 152 s each on 32 vCPUs (AMD EPYC, Intel Xeon).", "r²SCAN relaxation between two leads, in our DFT code (189 atoms): 25 s on one H100.", "r²SCAN transmission in our DFT code, 2 runs (277 atoms): 7,117 to 18,783 s each on 32 vCPUs (AMD EPYC, Intel Xeon).", "PBEsol transmission in our DFT code (277 atoms): 625 s on one H100.", "LAK transmission in our DFT code, 2 runs (277 atoms): 843 to 870 s each on one H100.", "PBEsol+SOC transmission in our DFT code, 2 runs (277 atoms): 3,503 to 4,501 s each on one H100.", "PBEsol transmission in our DFT code (277 atoms): 10,250 s on 32 vCPUs (AMD EPYC)."]}